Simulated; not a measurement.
{"material": "amorphous Zr₀.₆Hf₀.₄O₂ on GaP", "family": "amorphous insulators on silicon, germanium and other cubic channels", "design": {"channel": "GaP", "host": "Zr", "guest": "Hf", "share": 0.4, "nitrogen": 0}, "what": "one periodic stack of amorphous Zr₀.₆Hf₀.₄O₂ and GaP(001), with two interfaces", "formula": "Ga48Hf16Zr24O92P40", "method": "A stack is periodic, with two abrupt interfaces on GaP(001), and has no native oxide, interlayer, hydrogen or fixed charge. Both of the channel's faces end in Ga. The insulator has just enough extra anions to take the electrons of the faces' cut bonds. The insulator was melted and quenched between the faces by the learned potential PET-MAD, with every mass set to 25 u, under restraints that keep the channel whole, its back bonds free of anions, the anions apart and the film unpolarised. Then r²SCAN relaxed it for up to about eight steps at one k-point, with the channel's inner planes held, and lined up the two sides by the potentials at their atoms. The insulator's edges are medians over 6 cells of the glass alone, which PET-MAD quenched and r²SCAN relaxed. They are from PBE0 with 1/ε∞ of exact exchange, in one snapshot of PET-MAD's zero-point and 300 K vibrations. The channel's edges are HSE06's at r²SCAN's lattice, with the valence edge raised as spin–orbit coupling raises r²SCAN's. The code is our DFT code, but for the channel's lattice and spin–orbit shift and the glass's ε∞, which are VASP's.", "check_against_measurements": {"summary": "This method failed its check, against internal photoemission from one group on 12 channels and photoemission from seven groups on silicon. Between channels, a change in the insulator's conduction edge over the channel's valence edge was 0.68 eV off (root mean square), where 0.5 was allowed and predicting no change gives 0.70. A change of insulator was 0.69 eV off for electrons, against 0.64, and 0.87 for holes, against 0.92. Without silica, both were about twice as far off as predicting no change. Against internal photoemission, the conduction edges of insulators other than silica lay 0.5 eV too low on silicon, on average, and 0.5 eV too high on germanium. Barriers for holes were 0.7 eV too high on average, and Al₂O₃'s and HfO₂'s on silicon 0.9 to 2.3 eV too high. Nine of the alloy channels weren't compared, SiGe among them. The channel's gap, which the barrier for electrons subtracts, is unchecked, as are the density, the permittivity and the bonds.", "properties": {}}, "caveats": ["The potential feels no long-range field, and it sets where the ions near the interface end up, and so the interface's dipole. Melting eight pairs again in r²SCAN moved their mean barriers by up to 0.7 eV, and the standard errors leave that out.", "A stack has a gap if r²SCAN gives it over 0.3 eV at its one k-point. The others are averaged in, and the mean is unsound if they are the majority.", "By our own rule, a cell is partly crystallised if its cations' strongest Bragg peak is over half a perfect crystal's. Glassy ones have 0.15 to 0.4 of it, and some lie between.", "The hybrid's gaps of these glasses can miss those of real films by about 2 eV either way. Silica's is 9.9 eV against a measured 8.9 (Afanas'ev and Stesmans, 2000)."], "this_stack": {"electron_barrier_ev": 1.054, "hole_barrier_ev": 2.342, "r2scan_gap_at_one_k_point_ev": 2.115}, "mean_of_all_stacks": {"electron_barrier_ev": 1.153, "hole_barrier_ev": 2.243, "percent_with_a_gap": 100.0}, "partly_crystallised": false, "strongest_bragg_peak_of_the_cations": 0.47, "mean_atom_of_the_channel_faces": {"bonds_to_insulator_anions": 1.938, "bonds_to_insulator_cations": 0.0, "bonds_along_the_face": 0.0, "share_with_under_four_bonds": 0.062}, "largest_force_left_ev_angstrom": 0.153, "quench_ps": 13.8, "structure_from_learned_potential": {"lattice_angstrom": [[10.9, 0.0, 0.0], [0.0, 10.9, 0.0], [0.0, 0.0, 31.388]], "sites_fractional": [["Ga", 0.0317, 0.0281, 0.4258], ["Ga", 0.2422, 0.2214, 0.4415], ["Ga", 0.9927, 0.4857, 0.429], ["Ga", 0.28, 0.7743, 0.4398], ["Ga", 0.4894, 0.983, 0.4386], ["Ga", 0.7728, 0.258, 0.4312], ["Ga", 0.5381, 0.5374, 0.4418], ["Ga", 0.7546, 0.7585, 0.4386], ["P", 0.1385, 0.3705, 0.3932], ["P", 0.3783, 0.1218, 0.3937], ["P", 0.1342, 0.8708, 0.3923], ["P", 0.3853, 0.6282, 0.3961], ["P", 0.6242, 0.3781, 0.3961], ["P", 0.8766, 0.1226, 0.3878], ["P", 0.6283, 0.876, 0.3928], ["P", 0.8781, 0.6324, 0.3926], ["Ga", 0.007, 0.2555, 0.3471], ["Ga", 0.2546, 0.0024, 0.348], ["Ga", 0.0027, 0.7525, 0.348], ["Ga", 0.2572, 0.5026, 0.3501], ["Ga", 0.4982, 0.2517, 0.3501], ["Ga", 0.7469, 0.9965, 0.3471], ["Ga", 0.5035, 0.7515, 0.3491], ["Ga", 0.7508, 0.5018, 0.3493], ["P", 0.125, 0.125, 0.3039], ["P", 0.375, 0.375, 0.3039], ["P", 0.125, 0.625, 0.3039], ["P", 0.375, 0.875, 0.3039], ["P", 0.625, 0.125, 0.3039], ["P", 0.875, 0.375, 0.3039], ["P", 0.625, 0.625, 0.3039], ["P", 0.875, 0.875, 0.3039], ["Ga", 0.0, 0.0, 0.2605], ["Ga", 0.25, 0.25, 0.2605], ["Ga", 0.0, 0.5, 0.2605], ["Ga", 0.25, 0.75, 0.2605], ["Ga", 0.5, 0.0, 0.2605], ["Ga", 0.75, 0.25, 0.2605], ["Ga", 0.5, 0.5, 0.2605], ["Ga", 0.75, 0.75, 0.2605], ["P", 0.125, 0.375, 0.217], ["P", 0.375, 0.125, 0.217], ["P", 0.125, 0.875, 0.217], ["P", 0.375, 0.625, 0.217], ["P", 0.625, 0.375, 0.217], ["P", 0.875, 0.125, 0.217], ["P", 0.625, 0.875, 0.217], ["P", 0.875, 0.625, 0.217], ["Ga", 0.0, 0.25, 0.1736], ["Ga", 0.25, 0.0, 0.1736], ["Ga", 0.0, 0.75, 0.1736], ["Ga", 0.25, 0.5, 0.1736], ["Ga", 0.5, 0.25, 0.1736], ["Ga", 0.75, 0.0, 0.1736], ["Ga", 0.5, 0.75, 0.1736], ["Ga", 0.75, 0.5, 0.1736], ["P", 0.125, 0.125, 0.1302], ["P", 0.375, 0.375, 0.1302], ["P", 0.125, 0.625, 0.1302], ["P", 0.375, 0.875, 0.1302], ["P", 0.625, 0.125, 0.1302], ["P", 0.875, 0.375, 0.1302], ["P", 0.625, 0.625, 0.1302], ["P", 0.875, 0.875, 0.1302], ["Ga", 0.0061, 0.9938, 0.0871], ["Ga", 0.2582, 0.2447, 0.085], ["Ga", 0.0011, 0.5025, 0.0892], ["Ga", 0.2541, 0.7473, 0.0876], ["Ga", 0.5012, 0.0039, 0.0837], ["Ga", 0.7508, 0.2472, 0.088], ["Ga", 0.498, 0.5013, 0.0886], ["Ga", 0.7518, 0.754, 0.0856], ["P", 0.1303, 0.3816, 0.0481], ["P", 0.3914, 0.1381, 0.036], ["P", 0.1419, 0.8782, 0.0436], ["P", 0.3788, 0.6217, 0.0441], ["P", 0.6261, 0.3808, 0.0469], ["P", 0.876, 0.118, 0.046], ["P", 0.6287, 0.875, 0.0386], ["P", 0.8924, 0.6375, 0.0444], ["Ga", 0.9888, 0.2672, 0.0123], ["Ga", 0.2864, 0.9811, 0.9986], ["Ga", 0.045, 0.7346, 0.0005], ["Ga", 0.2433, 0.5058, 0.0011], ["Ga", 0.5385, 0.2759, 0.9899], ["Ga", 0.7415, 0.0223, 0.998], ["Ga", 0.4896, 0.7508, 0.9993], ["Ga", 0.7707, 0.4959, 0.012], ["O", 0.7782, 0.5012, 0.8789], ["O", 0.0228, 0.5819, 0.853], ["O", 0.335, 0.3023, 0.5929], ["O", 0.7565, 0.4399, 0.5388], ["Zr", 0.5928, 0.7099, 0.6348], ["O", 0.874, 0.3803, 0.4506], ["Hf", 0.8897, 0.5885, 0.5947], ["O", 0.9192, 0.2704, 0.708], ["O", 0.1883, 0.528, 0.7842], ["O", 0.8038, 0.2342, 0.9033], ["Hf", 0.7506, 0.6681, 0.7393], ["O", 0.0876, 0.826, 0.6581], ["O", 0.5815, 0.7396, 0.5707], ["O", 0.5066, 0.49, 0.4981], ["O", 0.5045, 0.4604, 0.8594], ["O", 0.2299, 0.4854, 0.8814], ["O", 0.5696, 0.2496, 0.5549], ["O", 0.9177, 0.5449, 0.7759], ["O", 0.4613, 0.4473, 0.7731], ["Hf", 0.1561, 0.3346, 0.5811], ["O", 0.0931, 0.0166, 0.7344], ["O", 0.9655, 0.0556, 0.8027], ["O", 0.6512, 0.6492, 0.4686], ["O", 0.2288, 0.0192, 0.8123], ["O", 0.1949, 0.0415, 0.956], ["O", 0.807, 0.7876, 0.7937], ["O", 0.9953, 0.2902, 0.7961], ["O", 0.6295, 0.1393, 0.9706], ["Hf", 0.618, 0.5395, 0.911], ["O", 0.0156, 0.0654, 0.8866], ["Zr", 0.8688, 0.8479, 0.5387], ["O", 0.79, 0.0174, 0.8631], ["Hf", 0.9074, 0.8394, 0.6633], ["O", 0.7431, 0.527, 0.9559], ["O", 0.0999, 0.7884, 0.7826], ["Zr", 0.9563, 0.9057, 0.7641], ["O", 0.8568, 0.7792, 0.6063], ["O", 0.0097, 0.9559, 0.5497], ["O", 0.6001, 0.958, 0.8004], ["O", 0.8137, 0.9842, 0.9474], ["O", 0.7315, 0.7494, 0.6805], ["Zr", 0.9433, 0.1007, 0.5794], ["O", 0.7917, 0.2062, 0.4888], ["O", 0.9902, 0.5969, 0.6533], ["O", 0.2946, 0.2262, 0.892], ["O", 0.3344, 0.6356, 0.6207], ["O", 0.3917, 0.916, 0.8543], ["Zr", 0.1367, 0.5903, 0.525], ["O", 0.0591, 0.2332, 0.6332], ["Hf", 0.0089, 0.1164, 0.6884], ["Hf", 0.1602, 0.6731, 0.6361], ["Hf", 0.4014, 0.7697, 0.7224], ["O", 0.1104, 0.131, 0.4596], ["O", 0.517, 0.4707, 0.5805], ["Hf", 0.3682, 0.3814, 0.9043], ["O", 0.7747, 0.9969, 0.5598], ["O", 0.0273, 0.4919, 0.4875], ["Zr", 0.138, 0.1663, 0.9178], ["O", 0.7682, 0.2943, 0.817], ["Hf", 0.6872, 0.3672, 0.5977], ["O", 0.0348, 0.2634, 0.9566], ["Zr", 0.6732, 0.1216, 0.5266], ["Zr", 0.9055, 0.3529, 0.5159], ["Zr", 0.4292, 0.0218, 0.7982], ["Hf", 0.1287, 0.1459, 0.7809], ["Zr", 0.4442, 0.814, 0.906], ["O", 0.007, 0.5274, 0.9349], ["O", 0.5736, 0.0553, 0.4824], ["Hf", 0.2566, 0.3852, 0.7429], ["O", 0.3087, 0.4018, 0.9627], ["Zr", 0.8373, 0.3676, 0.7591], ["O", 0.8793, 0.979, 0.7116], ["Hf", 0.0877, 0.6348, 0.7431], ["Zr", 0.1187, 0.4247, 0.8339], ["Zr", 0.006, 0.4019, 0.6626], ["Zr", 0.57, 0.4106, 0.7056], ["Zr", 0.2314, 0.8293, 0.8312], ["O", 0.827, 0.7698, 0.8764], ["O", 0.7489, 0.4966, 0.7165], ["O", 0.0811, 0.8207, 0.8711], ["O", 0.0424, 0.23, 0.5443], ["O", 0.3301, 0.2716, 0.4879], ["O", 0.8303, 0.6615, 0.5368], ["O", 0.3851, 0.8788, 0.4638], ["O", 0.4776, 0.8138, 0.6692], ["O", 0.9404, 0.0217, 0.6381], ["O", 0.8522, 0.4118, 0.6296], ["O", 0.3931, 0.8687, 0.9696], ["Hf", 0.6698, 0.1075, 0.9064], ["O", 0.0967, 0.4608, 0.7167], ["O", 0.8071, 0.2302, 0.5729], ["O", 0.0042, 0.7879, 0.9469], ["O", 0.3772, 0.3926, 0.6938], ["O", 0.5272, 0.6739, 0.9462], ["O", 0.2378, 0.6781, 0.7075], ["O", 0.1685, 0.2296, 0.7243], ["O", 0.0082, 0.4566, 0.5666], ["O", 0.5671, 0.1967, 0.8649], ["O", 0.594, 0.9316, 0.9005], ["O", 0.8389, 0.8547, 0.4765], ["Zr", 0.1147, 0.656, 0.9083], ["O", 0.9329, 0.7418, 0.724], ["Zr", 0.8986, 0.1883, 0.8469], ["O", 0.86, 0.3625, 0.9931], ["Zr", 0.6816, 0.8678, 0.8445], ["O", 0.2323, 0.2989, 0.8019], ["O", 0.1997, 0.6991, 0.4834], ["O", 0.0179, 0.3139, 0.8772], ["O", 0.4556, 0.1951, 0.7853], ["O", 0.2542, 0.4614, 0.5434], ["Zr", 0.8932, 0.3963, 0.9283], ["Hf", 0.5025, 0.6035, 0.806], ["Hf", 0.9307, 0.9054, 0.9039], ["O", 0.6591, 0.3062, 0.7504], ["O", 0.5267, 0.5624, 0.6679], ["O", 0.5977, 0.3246, 0.652], ["O", 0.358, 0.716, 0.7981], ["O", 0.691, 0.5667, 0.7998], ["O", 0.3785, 0.9299, 0.7475], ["O", 0.2886, 0.7257, 0.8886], ["Zr", 0.3867, 0.4646, 0.6297], ["O", 0.0807, 0.6829, 0.578], ["O", 0.5392, 0.381, 0.9395], ["Zr", 0.4218, 0.3536, 0.5324], ["O", 0.7079, 0.5674, 0.6055], ["Zr", 0.6394, 0.6007, 0.5358], ["O", 0.5692, 0.7049, 0.863], ["Zr", 0.8479, 0.6196, 0.8349], ["Zr", 0.5718, 0.3086, 0.8117], ["O", 0.1749, 0.6436, 0.9758], ["O", 0.1767, 0.4555, 0.6328], ["O", 0.5593, 0.6953, 0.7499]]}, "structure_after_r2scan": {"lattice_angstrom": [[10.9, 0.0, 0.0], [0.0, 10.9, 0.0], [0.0, 0.0, 31.388]], "sites_fractional": [["Ga", 0.0233, 0.0226, 0.4244], ["Ga", 0.2315, 0.2197, 0.4372], ["Ga", 0.9775, 0.4813, 0.4296], ["Ga", 0.2667, 0.7652, 0.4377], ["Ga", 0.4745, 0.9781, 0.4359], ["Ga", 0.7582, 0.2505, 0.4295], ["Ga", 0.5217, 0.5296, 0.4383], ["Ga", 0.7386, 0.7513, 0.4371], ["P", 0.1289, 0.3722, 0.3932], ["P", 0.3704, 0.1198, 0.3914], ["P", 0.1262, 0.867, 0.3909], ["P", 0.3756, 0.6245, 0.3933], ["P", 0.6164, 0.3749, 0.394], ["P", 0.8687, 0.1179, 0.387], ["P", 0.6193, 0.874, 0.3916], ["P", 0.8695, 0.6297, 0.3923], ["Ga", 0.0018, 0.252, 0.3475], ["Ga", 0.2492, 0.998, 0.3473], ["Ga", 0.9973, 0.7477, 0.3476], ["Ga", 0.2511, 0.4987, 0.349], ["Ga", 0.4945, 0.2476, 0.3488], ["Ga", 0.7423, 0.9918, 0.3464], ["Ga", 0.4984, 0.7481, 0.3482], ["Ga", 0.7469, 0.4984, 0.3488], ["P", 0.125, 0.125, 0.3039], ["P", 0.375, 0.375, 0.3039], ["P", 0.125, 0.625, 0.3039], ["P", 0.375, 0.875, 0.3039], ["P", 0.625, 0.125, 0.3039], ["P", 0.875, 0.375, 0.3039], ["P", 0.625, 0.625, 0.3039], ["P", 0.875, 0.875, 0.3039], ["Ga", 0.0, 0.0, 0.2605], ["Ga", 0.25, 0.25, 0.2605], ["Ga", 0.0, 0.5, 0.2605], ["Ga", 0.25, 0.75, 0.2605], ["Ga", 0.5, 0.0, 0.2605], ["Ga", 0.75, 0.25, 0.2605], ["Ga", 0.5, 0.5, 0.2605], ["Ga", 0.75, 0.75, 0.2605], ["P", 0.125, 0.375, 0.217], ["P", 0.375, 0.125, 0.217], ["P", 0.125, 0.875, 0.217], ["P", 0.375, 0.625, 0.217], ["P", 0.625, 0.375, 0.217], ["P", 0.875, 0.125, 0.217], ["P", 0.625, 0.875, 0.217], ["P", 0.875, 0.625, 0.217], ["Ga", 0.0, 0.25, 0.1736], ["Ga", 0.25, 0.0, 0.1736], ["Ga", 0.0, 0.75, 0.1736], ["Ga", 0.25, 0.5, 0.1736], ["Ga", 0.5, 0.25, 0.1736], ["Ga", 0.75, 0.0, 0.1736], ["Ga", 0.5, 0.75, 0.1736], ["Ga", 0.75, 0.5, 0.1736], ["P", 0.125, 0.125, 0.1302], ["P", 0.375, 0.375, 0.1302], ["P", 0.125, 0.625, 0.1302], ["P", 0.375, 0.875, 0.1302], ["P", 0.625, 0.125, 0.1302], ["P", 0.875, 0.375, 0.1302], ["P", 0.625, 0.625, 0.1302], ["P", 0.875, 0.875, 0.1302], ["Ga", 0.0031, 0.9958, 0.0863], ["Ga", 0.2553, 0.2469, 0.0851], ["Ga", 0.9989, 0.5034, 0.0886], ["Ga", 0.251, 0.75, 0.0865], ["Ga", 0.4996, 0.0051, 0.0838], ["Ga", 0.7491, 0.2483, 0.0875], ["Ga", 0.4951, 0.5031, 0.0882], ["Ga", 0.7501, 0.7551, 0.0855], ["P", 0.123, 0.3779, 0.0465], ["P", 0.389, 0.1412, 0.036], ["P", 0.1389, 0.8827, 0.041], ["P", 0.371, 0.6188, 0.0426], ["P", 0.6224, 0.3814, 0.0463], ["P", 0.8687, 0.1156, 0.0441], ["P", 0.6242, 0.8757, 0.0382], ["P", 0.889, 0.6381, 0.0431], ["Ga", 0.9788, 0.2661, 0.0099], ["Ga", 0.2831, 0.9906, 0.9961], ["Ga", 0.0404, 0.7356, 0.999], ["Ga", 0.2333, 0.5014, 0.9992], ["Ga", 0.5325, 0.2764, 0.9893], ["Ga", 0.7305, 0.0234, 0.9952], ["Ga", 0.481, 0.7546, 0.9997], ["Ga", 0.7653, 0.4969, 0.0104], ["O", 0.7611, 0.5002, 0.8759], ["O", 0.0169, 0.5575, 0.8496], ["O", 0.3053, 0.3063, 0.5918], ["O", 0.726, 0.4407, 0.5385], ["Zr", 0.5936, 0.7262, 0.6285], ["O", 0.8676, 0.3648, 0.4491], ["Hf", 0.8532, 0.5805, 0.5914], ["O", 0.8801, 0.2592, 0.7028], ["O", 0.1584, 0.5096, 0.7797], ["O", 0.7915, 0.2331, 0.8975], ["Hf", 0.7279, 0.6769, 0.7433], ["O", 0.0497, 0.8181, 0.6536], ["O", 0.5715, 0.7513, 0.5636], ["O", 0.4793, 0.4887, 0.494], ["O", 0.4804, 0.4787, 0.8641], ["O", 0.227, 0.5007, 0.8798], ["O", 0.5332, 0.2516, 0.5543], ["O", 0.8836, 0.5527, 0.7762], ["O", 0.4746, 0.4294, 0.7801], ["Hf", 0.1241, 0.3281, 0.5808], ["O", 0.0755, 0.0081, 0.7281], ["O", 0.9649, 0.0508, 0.8007], ["O", 0.6339, 0.64, 0.4648], ["O", 0.2222, 0.9996, 0.8001], ["O", 0.2165, 0.0606, 0.949], ["O", 0.8145, 0.7996, 0.7963], ["O", 0.9864, 0.2843, 0.7915], ["O", 0.6207, 0.1408, 0.9672], ["Hf", 0.6019, 0.5472, 0.9113], ["O", 0.0056, 0.0573, 0.8851], ["Zr", 0.8234, 0.846, 0.5386], ["O", 0.7709, 0.0159, 0.8573], ["Hf", 0.8719, 0.8379, 0.6636], ["O", 0.7333, 0.5255, 0.954], ["O", 0.0846, 0.7795, 0.7798], ["Zr", 0.9431, 0.9, 0.7632], ["O", 0.7983, 0.7724, 0.6086], ["O", 0.9669, 0.9507, 0.5495], ["O", 0.5794, 0.8869, 0.7908], ["O", 0.7974, 0.9827, 0.9435], ["O", 0.6994, 0.7623, 0.6854], ["Zr", 0.9067, 0.0989, 0.5786], ["O", 0.7585, 0.2074, 0.4874], ["O", 0.9481, 0.5865, 0.649], ["O", 0.2476, 0.2612, 0.8745], ["O", 0.2908, 0.6237, 0.619], ["O", 0.3766, 0.9068, 0.8483], ["Zr", 0.1084, 0.592, 0.5237], ["O", 0.0161, 0.2213, 0.628], ["Hf", 0.9755, 0.1087, 0.6855], ["Hf", 0.1176, 0.6609, 0.6351], ["Hf", 0.3832, 0.7229, 0.7003], ["O", 0.1052, 0.1258, 0.4564], ["O", 0.482, 0.4776, 0.5759], ["Hf", 0.3567, 0.3833, 0.9024], ["O", 0.7348, 0.9977, 0.5594], ["O", 0.9901, 0.5005, 0.4887], ["Zr", 0.1239, 0.1705, 0.9135], ["O", 0.7546, 0.2771, 0.8088], ["Hf", 0.6442, 0.3676, 0.5963], ["O", 0.0153, 0.254, 0.9532], ["Zr", 0.6386, 0.1242, 0.526], ["Zr", 0.8755, 0.3482, 0.5161], ["Zr", 0.4162, 0.9691, 0.7851], ["Hf", 0.1195, 0.1319, 0.7737], ["Zr", 0.4274, 0.8201, 0.9058], ["O", 0.9925, 0.5188, 0.9318], ["O", 0.5496, 0.0552, 0.4801], ["Hf", 0.1991, 0.3807, 0.733], ["O", 0.2835, 0.393, 0.9586], ["Zr", 0.8268, 0.3661, 0.7544], ["O", 0.8545, 0.9755, 0.7123], ["Hf", 0.0548, 0.6281, 0.7444], ["Zr", 0.1283, 0.4028, 0.8351], ["Zr", 0.9612, 0.3928, 0.6584], ["Zr", 0.5437, 0.4453, 0.7114], ["Zr", 0.2123, 0.8189, 0.8309], ["O", 0.8006, 0.7637, 0.8795], ["O", 0.7289, 0.5099, 0.7176], ["O", 0.047, 0.7973, 0.8655], ["O", 0.0099, 0.2252, 0.5415], ["O", 0.3185, 0.2699, 0.4832], ["O", 0.8002, 0.6583, 0.5349], ["O", 0.3746, 0.8685, 0.4601], ["O", 0.4536, 0.8173, 0.6543], ["O", 0.8976, 0.014, 0.6364], ["O", 0.8064, 0.405, 0.6276], ["O", 0.3884, 0.8747, 0.9699], ["Hf", 0.6555, 0.1084, 0.9026], ["O", 0.0237, 0.4519, 0.7169], ["O", 0.7717, 0.2303, 0.5702], ["O", 0.9961, 0.7897, 0.9453], ["O", 0.348, 0.4198, 0.6986], ["O", 0.5145, 0.6794, 0.9468], ["O", 0.1954, 0.6529, 0.7014], ["O", 0.1263, 0.2228, 0.7131], ["O", 0.9751, 0.4462, 0.5681], ["O", 0.5488, 0.2036, 0.8634], ["O", 0.5731, 0.9393, 0.8954], ["O", 0.8122, 0.8515, 0.4761], ["Zr", 0.102, 0.6462, 0.9064], ["O", 0.9091, 0.738, 0.7221], ["Zr", 0.8883, 0.1828, 0.8423], ["O", 0.8486, 0.3601, 0.9907], ["Zr", 0.6655, 0.8543, 0.8437], ["O", 0.2258, 0.2859, 0.7875], ["O", 0.1826, 0.6878, 0.4801], ["O", 0.0042, 0.3081, 0.873], ["O", 0.4687, 0.1404, 0.7758], ["O", 0.214, 0.4495, 0.5389], ["Zr", 0.8732, 0.3924, 0.9259], ["Hf", 0.4822, 0.5991, 0.81], ["Hf", 0.9154, 0.8991, 0.9028], ["O", 0.6465, 0.3096, 0.7412], ["O", 0.4942, 0.5875, 0.664], ["O", 0.5426, 0.361, 0.6509], ["O", 0.327, 0.6925, 0.8071], ["O", 0.6683, 0.6251, 0.805], ["O", 0.3658, 0.8679, 0.7367], ["O", 0.263, 0.7456, 0.8928], ["Zr", 0.3662, 0.4597, 0.63], ["O", 0.0375, 0.6775, 0.5759], ["O", 0.5233, 0.3823, 0.9397], ["Zr", 0.3885, 0.3577, 0.53], ["O", 0.6697, 0.5653, 0.6027], ["Zr", 0.6091, 0.5989, 0.5323], ["O", 0.543, 0.7084, 0.8669], ["Zr", 0.847, 0.6214, 0.8377], ["Zr", 0.5595, 0.2727, 0.8019], ["O", 0.1622, 0.6373, 0.9734], ["O", 0.1391, 0.4392, 0.635], ["O", 0.5164, 0.6399, 0.7418]]}, "definitions": "The barrier for holes is the channel's valence edge less the insulator's, and that for electrons is the insulator's conduction edge less the channel's. By our own rule, the glass's valence edge passes over one filled level for every 20 anions, which in oxides usually puts it 0.2 to 0.7 eV under the highest, and with nitrogen can put it further. Its conduction edge passes over up to as many empty levels that are spread over fewer than ten atoms.", "run_times": ["r²SCAN and HSE06 on the channel's crystal in our DFT code (8 atoms): 15 s on 16 vCPUs (AMD EPYC).", "melt, quench and vibrations of the glass with PET-MAD, 6 runs (99 atoms): 1,718 to 1,877 s each on 4 vCPUs (AMD EPYC).", "r²SCAN relaxation of the glass in our DFT code, 6 runs (99 atoms): 141 to 843 s each on 16 vCPUs (AMD EPYC, Intel Xeon).", "levels of the glass in our DFT code, once with HSE06 and twice with dielectric-dependent PBE0, 6 runs (99 atoms): 269 to 452 s each on 16 vCPUs (AMD EPYC).", "melt and quench of the insulator on the channel with PET-MAD, 10 runs (220 atoms): 642 to 1,605 s each on 16 vCPUs (AMD EPYC, Intel Xeon).", "r²SCAN relaxation of the stack in our DFT code, 10 runs (220 atoms): 181 to 743 s each on 16 vCPUs (AMD EPYC, Intel Xeon)."]}